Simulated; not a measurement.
{"formula": "Cs4Ta2S11", "space_group": "Pca2_1", "property": "refractive index and optical absorption", "method": {"name": "r²SCAN+rVV10 by independent particles, moved to HSE06's gap, without excitons, local fields, phonons or spin–orbit coupling", "program": "dft", "known_error": "In our tests on 54 crystals with direct gaps over 1.2 eV, it missed the refractive index measured below the gap by 3% on average, while Abbe numbers were about a quarter too high, and absorption near the edge was often only half the measured."}, "notes": ["The onsets share the error of HSE06's gap. In our tests on 150 semiconductors to which it gave 1 to 4 eV, HSE06 missed the measured gap by 0.3 eV on average, and was up to about 1 eV too narrow in ionic ones.", "Coordinates of k are in the reciprocal axes of the conventional cell.", "The remaining notes are on the crystal's structure and ground state.", "The gap in r²SCAN+rVV10 is typically 20 to 30% too narrow, by our tests."], "values": {"refractive_index_at_long_wavelengths": 2.19, "electronic_permittivity": 4.78, "refractive_index_at_589_nm": 2.32, "refractive_index_at_589_nm_by_polarisation": {"along a": 2.28, "along b": 2.31, "along c": 2.36}, "birefringence_at_long_wavelengths": 0.065, "birefringence_at_589_nm": 0.084, "abbe_number": null, "onset_of_direct_absorption_at_1_per_μm_eV": 2.8, "onset_above_band_gap_eV": 0.14, "onset_of_direct_absorption_at_10_per_μm_eV": 3.3, "direct_absorption_at_589_nm_per_μm": 0, "efficiency_of_an_ideal_solar_cell_0.5_μm_thick_by_direct_absorption_percent": 7.3}, "structure": {"cell": {"a": 13.848, "b": 8.001, "c": 18.224}, "sites": [["Cs", "4a", 0.0435, 0.1934, 0], ["Cs", "4a", 0.0717, 0.1791, 0.3016], ["Cs", "4a", 0.2065, 0.8137, 0.1508], ["Cs", "4a", 0.2339, 0.6604, 0.9004], ["Ta", "4a", 0.0787, 0.2656, 0.745], ["Ta", "4a", 0.1273, 0.2254, 0.5586], ["S", "4a", 0.03, 0.4645, 0.6461], ["S", "4a", 0.0337, 0.7391, 0.0055], ["S", "4a", 0.0419, 0.0491, 0.6509], ["S", "4a", 0.0591, 0.7419, 0.3091], ["S", "4a", 0.0705, 0.4154, 0.4593], ["S", "4a", 0.112, 0.5642, 0.7313], ["S", "4a", 0.1734, 0.0371, 0.8008], ["S", "4a", 0.1916, 0.0185, 0.4913], ["S", "4a", 0.193, 0.2692, 0.8488], ["S", "4a", 0.2386, 0.4208, 0.0737], ["S", "4a", 0.2498, 0.2487, 0.6585]], "relaxed_in": "r²SCAN+rVV10", "starting_structure": "a measured one from the Crystallography Open Database"}, "ground_state": {"method": "r²SCAN+rVV10", "program": "dft", "energy_above_hull_meV_per_atom": 2, "magnetic_order": "none"}, "notes_on_the_results": {"notes": ["Every transition is moved up by 0.67 eV, which makes the least direct gap 2.65 eV, as in HSE06. That is also its band gap.", "The transition across r²SCAN+rVV10's least direct gap, at the zone-boundary point k = (0, 0.5, 0), is weak: its Kane energy 2|p|²/m is 0.02 eV, as a mean over polarisations (0.04 along a, 0.00 along b and 0.02 along c). That is summed over the 4 transitions within about 0.03 eV of the lowest. The first transition at that point whose mean Kane energy is 1 eV or more lies 1.19 eV higher.", "The polarisations' onsets lie close together: their spread, from where one reaches 1 per μm to where all do, is 0.05 eV.", "Up to 10 eV, the mean ε₂, smoothed by 0.1 eV, has 5 peaks, of which the lowest in energy and the most prominent are 3.5 at 4.0 eV, 4.6 at 5.3 eV, 5.6 at 6.4 eV and 5.7 at 7.7 eV.", "The mean index rises by 0.1360 from 656 to 486 nm, for an Abbe number of 9.7, which doesn't count, since the crystal absorbs at or near those wavelengths.", "Sunlight (AM1.5G) offers 4.5 mA/cm² above the band gap of 2.65 eV, of which a film 500 nm thick on a mirror, with no reflection at its front, absorbs 3.4. With only the radiative loss of a perfect absorber with that gap, a film's efficiency would be 7.3%."]}, "run_times": {"this_property": ["HSE06 single point (68 atoms, 4 k-points): 46 s on 32 vCPUs (AMD EPYC).", "r²SCAN+rVV10 single point with independent-particle optics (68 atoms, 8 k-points, 647 bands, k·p interpolation between the k-points): 2.2 min on 16 vCPUs (AMD EPYC).", "r²SCAN+rVV10 single point with independent-particle optics (68 atoms, 8 k-points, 1 k-point for the optics, 165 empty bands): 3.2 min on 16 vCPUs (Intel Xeon).", "Together these used 1.8 vCPU-hours."]}}